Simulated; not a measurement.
{"formula": "Zn2Fe3VO8", "space_group": "C2/m", "property": "lattice thermal conductivity", "of": {"temperature_K": 300}, "method": {"name": "the phonons' Boltzmann equation with three-phonon, four-phonon and isotope scattering but none by spins, and wave-like tunnelling between branches, on forces from r²SCAN+U", "program": "The DFT code, phono3py 4.13 and FourPhonon 1.3, with our own scripts for the force constants", "known_error": "Our test against measurement left out runs that failed such a check."}, "notes": ["The crystal is taken as perfectly ordered, and any mixing of its elements on one kind of site, as in a solid solution, would usually lower the conductivity, and greatly if their masses differ widely.", "An element's sites are numbered in the order in which the structure lists them.", "Wavevectors q are in the reciprocal axes of the conventional cell.", "The remaining notes are on the crystal's structure and ground state.", "In our tests on oxides, the gap in r²SCAN with a U missed measured ones by 0.5 eV on average, and was about as often too wide as too narrow.", "r²SCAN+U can choose the wrong magnetic order, or give one to a crystal that really has none.", "With a U, an order of the d orbitals can distort a crystal far more than it really does."], "caution": "Some of these results are doubtful; see the notes after them.", "structure": {"cell": {"a": 10.323, "b": 5.95, "c": 5.955, "beta": 124.81}, "sites": [["Zn", "4i", 0.3736, 0, 0.1227], ["Fe", "2a", 0, 0, 0], ["Fe", "4f", 0.25, 0.25, 0.5], ["V", "2c", 0, 0, 0.5], ["O", "4i", 0.238, 0, 0.2571], ["O", "4i", 0.2421, 0, 0.7215], ["O", "8j", 0.0087, 0.2288, 0.2628]], "relaxed_in": "r²SCAN+U (U = 2.5 eV on Fe and 1 eV on V)", "starting_structure": "a guess, made by putting other elements into another crystal's structure, and relaxing or resizing it with learned potentials"}, "values": {"conductivity_W_per_m_K": null}, "ground_state": {"method": "r²SCAN+U", "program": "dft", "energy_above_hull_meV_per_atom": 0, "magnetic_order": "antiferromagnetic", "kind_of_order_is_decided_in_this_method": false}, "notes_on_the_results": {"notes": ["The conductivity isn't settled, since the fitted force constants miss the cubic forces by 26.4%, where the limit is 25%. That is a failure of the fit, which in a magnet or a metal can come of the electrons changing their state as the atoms move.", "The solution itself came to 13.5 W/(m K), as a mean over directions. That and the figures below may be far off, and count as no values. The force constants were fitted to the forces in 50 randomly displaced supercells, with Born charges found by perturbation theory with PBEsol+U, on the crystal as relaxed in that, with a U of 3.5 eV on Fe and 2.4 eV on V.", "By direction, the solution came to 13.4 W/(m K) along a, 12.5 along b and 13.9 along c, and its principal values are 12.5, 13.4 and 14.6. The lowest lies along b.", "The forces are those of the antiferromagnetic state that was calculated, at 0 K. Its spins or orbitals then have less symmetry than the crystal, so the fit averages the force constants over their domains, and misses the harmonic forces by 1.4%. Heat that the spins carry is left out, and so is their scattering of phonons. That scattering would lower the lattice's part, above all where the spins are disordered. In our test at 300 K, MnF₂, MnO and MnTe, and NiO and Fe₂O₃ with a U, came out at 0.7 to 1.4 times their measured conductivities, but Cr₂O₃ at 3.4 times.", "The heat capacity is 3.01 MJ/(m³ K). In displacements as large as classical thermal motion's, the cubic forces are 18% of the harmonic ones. The strongest bonds set that figure, which says little of a loosely held atom. Over all the modes, most of which carry little heat, the phonons' widths are on average 2.1% of their frequencies. Four-phonon collisions make 4% of the scattering of those that carry the heat.", "Half of the heat is carried by phonons below 69 cm⁻¹, and nine tenths below 177, in a spectrum that reaches 666. Half is carried by free paths of over 110 nm, in modes that hold 0.43% of the heat capacity. Half is carried by phonons that are faster than 3.6 km/s, and half by those that live longer than 25 ps. These medians follow whichever modes still carry the heat, so more scattering can raise them.", "By frequency, 26% of the heat is carried below 50 cm⁻¹, and from there, in steps of 25 cm⁻¹, the shares are 31, 21, 10, 2, 1, 2, 2 and 2%, with 4% above 250. By branch, counted from the lowest at each wavevector, the first 6 carry 25, 34, 28, 1, 1 and 1%, and the other 36 together 11%.", "These are the 8 modes with the largest shares of the heat on this mesh of 490 wavevectors, each with its number of equivalent wavevectors, its frequency, speed and lifetime, and their joint share: branch 3 at q = (0, 1/7, 0), ×2, 58 cm⁻¹, 7.1 km/s, 49 ps, 3.9%; branch 2 at q = (1/5, 0, 0), ×2, 32 cm⁻¹, 3.9 km/s, 160 ps, 3.8%; branch 3 at q = (1/5, 0, −1/7), ×2, 62 cm⁻¹, 7.2 km/s, 42 ps, 3.5%; branch 3 at q = (1/5, 1/7, 0), ×4, 82 cm⁻¹, 7.0 km/s, 26 ps, 3.4%; branch 3 at q = (1/5, 0, 0), ×2, 53 cm⁻¹, 6.7 km/s, 48 ps, 3.2%; branch 3 at q = (0, 0, 1/7), ×2, 75 cm⁻¹, 7.3 km/s, 36 ps, 3.0%; branch 1 at q = (1/5, 0, 0), ×2, 31 cm⁻¹, 3.8 km/s, 130 ps, 2.9%; branch 2 at q = (1/5, 0, −1/7), ×2, 33 cm⁻¹, 4.0 km/s, 93 ps, 2.4%. The modes nearest Γ also stand for the longer waves that the mesh misses, so their shares, and those of the lowest frequencies, depend on the mesh.", "It would be 4% higher without four-phonon scattering, 1% higher with one isotope of each element, and the same by relaxation times. Tunnelling between modes gives 3% of it, or 0.46 W/(m K), which is left out of the shares of the heat above. Our own correction for the longest sound waves, which phono3py's mesh samples poorly, gives 19% of the conductivity. In grains of 100 nm, whose walls scatter every phonon, it is 6.80 W/(m K), or 50% as much. That includes 0.47 W/(m K) of tunnelling, which was calculated again with the walls' scattering added to the modes' widths. Of the heat in those grains, tunnelling aside, half is carried below 90 cm⁻¹ and nine tenths below 234, and the lowest three branches carry 74%. With tunnelling, the conductivity within such a grain is 6.64 W/(m K) along a, 6.65 along b and 7.16 along c. Tunnelling isn't calculated again for the mean values without four-phonon scattering and with one isotope of each element, but is held at 0.46 W/(m K).", "By the fitted force constants, the lowest optical mode at Γ is 126 cm⁻¹, with 92% of its kinetic energy on Fe (57% on Fe2 and 35% on Fe1); and the lowest mode of the waves that double the cell, at q = (1, 0, 1/2), is 91 cm⁻¹, moving the atoms mostly along b, with 59% of its kinetic energy on Fe (40% on Fe2 and 20% on Fe1), 22% on O and 19% on Zn. A mode can be low because its atoms are heavy, so these shares needn't show which atom is held most loosely.", "A separate calculation of its harmonic spectrum, by frozen waves, found no imaginary mode at its own wavevectors.", "The remaining notes are on the crystal's structure and ground state.", "The crystal's structure is within 0.1 Å of space group R-3m.", "The crystal's relaxation began in space group R-3m with 14 atoms in the primitive cell, and didn't keep that symmetry.", "The magnetic order is undecided, since the lowest states are too close to rank with confidence.", "The gap depends on the order: in r²SCAN+U and on the same k-points, another state, with a net moment of 13.0 μB per formula unit, has a gap that is 0.40 eV narrower."]}, "run_times": {"this_property": ["Drawing of randomly displaced supercells: 2 s on 4 vCPUs (Intel Xeon).", "r²SCAN+U single point, 54 runs (spin-polarised): from 98 s (112 atoms, 6 k-points) to 18 min (140 atoms, 2×2×2 k-mesh) on 16 vCPUs (AMD EPYC), summing to 4.7 h.", "PBEsol+U single point, 2 runs (28 atoms, 32 k-points, spin-polarised): 23 to 25 s each on 4 vCPUs (AMD EPYC).", "PBEsol+U single point, 2 runs (28 atoms, spin-polarised): 21 s (147 k-points) and 37 s (192 k-points) on 16 vCPUs (AMD EPYC).", "PBEsol+U search for the lowest filling of the orbitals (28 atoms, 15 k-points, spin-polarised, light settings): 2.3 min on 4 vCPUs (AMD EPYC).", "PBEsol+U relaxation (28 atoms, 64 k-points, spin-polarised, 5 steps): 32 s on 16 vCPUs (AMD EPYC).", "PBEsol+U single point with band energies, 3 runs (28 atoms, 147 k-points, spin-polarised): from 26 s (bands at 11 k-points) to 80 s (bands at 150 k-points) on 16 vCPUs (AMD EPYC), summing to 2.4 min.", "PBEsol+U DFPT permittivity and Born charges with their ground state (28 atoms, 147 k-points, 256-point k-mesh for the field's response in a reduced basis, spin-polarised): 15 min on 32 vCPUs (AMD EPYC).", "phono3py and FourPhonon, phonon Boltzmann transport with three-phonon scattering and randomly sampled four-phonon processes, after a fit of force constants to given forces (14 atoms, 490 three-phonon q-points): 6.8 min on 16 vCPUs (Intel Xeon).", "Together these used 87 vCPU-hours."]}}